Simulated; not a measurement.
{"formula": "Cu2AlTeSe2", "space_group": "Cmc2_1", "property": "Bader charges", "method": {"name": "r²SCAN, with Bader's analysis of the density", "program": "our DFT code", "known_error": "In our tests on over 100 crystals, our DFT code's and VASP's mean charges of an element differed by 0.01 e in the median, and by about 0.3 e at most, in perchlorates, where our DFT code's match a calculation with all the electrons."}, "notes": ["A Bader charge is not an oxidation state: in a salt it's usually smaller, and in an alloy it also counts how the atoms share the space.", "Our own script averages the atoms' charges, and gives any maximum of the density on a bond between two like atoms of a non-metal or metalloid to those atoms.", "Electrons between the atoms, as in an electride, count as an atom's unless the density has a maximum there.", "The values leave out spin–orbit coupling."], "structure": {"cell": {"a": 11.913, "b": 6.913, "c": 6.688}, "sites": [["Cu", "8b", 0.1773, 0.1577, 0], ["Al", "4a", 0, 0.3086, 0.4601], ["Te", "4a", 0, 0.3228, 0.8563], ["Se", "8b", 0.172, 0.1597, 0.356]], "relaxed_in": "r²SCAN", "starting_structure": "a calculated one from the Alexandria database"}, "values": {"mean_charges_e": {"Cu": 0.43, "Al": 2.08, "Te": -1.02, "Se": -0.96}, "mean_basin_volumes_Å3": {"Cu": 15.3, "Al": 7.5, "Te": 39.5, "Se": 30.1}}, "ground_state": {"method": "r²SCAN", "program": "our DFT code", "energy_above_hull_meV_per_atom": 83, "magnetic_order": "none"}, "run_times": {"this_property": ["Our DFT code, r²SCAN single point with Bader charges (12 atoms, 300 k-points): 84 s on 4 vCPUs (Intel Xeon)."]}}